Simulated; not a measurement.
{"formula": "K2CdFeF6", "space_group": "I4/mmm", "property": "band gap", "method": {"name": "HSE06, without phonons or spin–orbit coupling", "program": "our DFT code", "known_error": "In our tests on 44 magnetic insulators of 3d metals, HSE06 missed the measured gap, mostly an edge of absorption, by 0.7 eV on average, and was usually too wide."}, "notes": ["Whether the gap is direct is judged in the zone of the magnetic cell, which is twice as large as the crystal's primitive cell and folds its bands.", "Excitations within a partly filled d shell can absorb light far below this gap.", "The remaining notes are on the crystal's structure and ground state.", "r²SCAN+U can choose the wrong magnetic order, or give one to a crystal that really has none."], "values": {"band_gap_eV": 2.51, "gap_type": "indirect", "least_direct_gap_eV": 2.56, "sizes_of_the_largest_moments_within_atomic_spheres_μB": {"Fe": 3.44}}, "structure": {"cell": {"a": 6.048, "c": 8.409}, "sites": [["K", "4d", 0, 0.5, 0.25], ["Cd", "2a", 0, 0, 0], ["Fe", "2b", 0, 0, 0.5], ["F", "4e", 0, 0, 0.2628], ["F", "8h", 0.256, 0.256, 0]], "relaxed_in": "r²SCAN+U (U = 2.5 eV on Fe)", "starting_structure": "a calculated one from the Alexandria database"}, "ground_state": {"method": "r²SCAN+U", "program": "our DFT code", "energy_above_hull_meV_per_atom": 15, "band_gap_eV": 1.94, "magnetic_order": "antiferromagnetic"}, "repeats": [{"of": "a hybrid functional", "report": ["VASP repeated HSE06 on the ground state's structure, at the same band edges, and found a gap of 2.54 eV. It ran on a coarse k-mesh. Its gap is corrected by the change in our DFT code's from that mesh to a finer one, which is under 0.01 eV and is included in that figure.", "Moments in HSE06: Fe 3.44 (3.43 before) μB, with a net moment of 0.00 μB per formula unit."], "run_times": {"this_calculation": ["Our DFT code, HSE06 single point with band energies (20 atoms, 4 k-points, bands at 2 k-points, spin-polarised): 10 s on 16 vCPUs (Intel Xeon)."]}}], "run_times": {"this_property": ["Our DFT code, HSE06 single point (20 atoms, 32 k-points, spin-polarised): 28 s on 16 vCPUs (Intel Xeon)."]}}